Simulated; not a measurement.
{"step": "SiCl2(CH3)2* → SiCl(CH3)2* + Cl*", "face": "W(110)", "about": "Part of a network of reactions for the thermal atomic layer deposition of W on itself. The slab was cut from the crystal at rev-vdW-DF2's lattice (a = 3.172 Å), and is 6.7 Å thick, with its lowest 50% of atoms held. In rev-vdW-DF2's tests of this slab with Cl, CO and an adatom, a finer k-mesh than the energies' moved an energy of adsorption by up to 0.04 eV (2.1%), a wider cell (where the site was the same) by 0.010 eV (0.5%), and more held layers by 0.02 eV (0.8%), where the percentages are of those energies' mean size.", "method": "Plane-wave PAW DFT in our DFT code. rev-vdW-DF2 made the structures and vibrations, from starts that learned potentials proposed, and r²SCAN+rVV10, optB88-vdW and RPBE are single points on those structures. optB88-vdW is close kin to rev-vdW-DF2, so their agreement shows little, and RPBE has no dispersion, so it binds large fragments too weakly. A star marks what is adsorbed. Each fragment is alone in its cell on a clean face, where a film that grows is crowded and rough. Energies are electronic, with no zero-point energy unless they say so. The slab is W64, with its lowest 32 atoms held, in a cell of 1.14 nm² by 25 Å, with a dipole correction. Its k-mesh is 3×3 for structures and 3×3 for energies, which are extrapolated from a Gaussian smearing of 0.2 eV. Each energy had a search for lower electronic states. rev-vdW-DF2's also tested for a magnet, and the other methods have spin only where it found one. Wavenumbers are with the slab held still, so by the reduced mass the stretch of a bond to one of its atoms is too low, by up to about half where that atom is much the lighter. Reactants and products are each at their lowest found, and apart, from runs that aren't among those timed here. For a metal complex that any cycle doses, a whole silane, H2, O2, O3 and N2O, that is only among the forms in which it lands from the gas. Free molecules and solids were relaxed in rev-vdW-DF2 too, in cells and meshes of their own, and each method has one cutoff for them and the slab. Atoms count as bonded within 1.22 times the sum of their covalent radii plus 0.1 Å, and hollows of different stacking aren't told apart.", "search": "The learned potential PET-MAD began 18 scans and 40 guesses with the bonds half made, and refined the lowest, which it also tried at 24 other places. Another learned potential climbed from 32 copies of the lowest tops. DFT tried 4 of the lowest paths, and a lower one may exist. Moves between sites and conformers are taken to be faster than the step. One calculator jumped between all these structures, which is the likely cause of any warning on its trajectory's energy.", "known_errors": ["Against 15 barriers of small molecules on Ru, Rh, Ir and NiAl, derived from measurements (three are those of functionals that match molecular beams, one of them RPBE), the mean absolute error was 0.41 eV (46% of the mean size) in rev-vdW-DF2, 0.50 (55%) in r²SCAN+rVV10, 0.35 (39%) in optB88-vdW and 0.16 (18%) in RPBE. On average rev-vdW-DF2 put the 7 from the gas 0.56 eV (77%) too low, the 5 splittings on the surface 0.29 eV (31%) too low and the 3 recombinations 0.28 eV (22%) too high. In rev-vdW-DF2, 29 differences between them of over 0.2 eV (0.87 on average) were 58% off, and 86% had the right sign. So rev-vdW-DF2 missed our pass mark (0.2 eV and 25%, with differences under 50% off and 85% right in sign). RPBE met it. Trends between faces are barely tested. No measured case had a halogen, a precursor or a large ligand, or was on Mo or a silicide.", "A random 162 steps were searched again on PET-MAD alone, about three times as hard and from another seed. In rev-vdW-DF2 its top was over 0.1 eV lower (about 14% of a typical barrier) in 24, and that much higher in 11. Only 10 of the lower ones were converged saddles that lead to the products, and those were at most 0.5 eV lower.", "As a test of the program alone, VASP made r²SCAN+rVV10 single points on the same structures for 1099 steps of smaller fragments without spin. Its barriers differed from our DFT code's by a mean 0.004 eV (0.6% of their mean size), and by at most 0.03."], "outcome": "The top is a saddle that was converged on DFT's forces, with a negative curvature along its mode. DFT relaxations from its two sides gave the structures before and after it. Those could stop at 0.05 eV/Å, so either may be a shelf and no true minimum.", "top_above_the_reactants_eV": {"rev-vdW-DF2": 0.41, "r²SCAN+rVV10": 0.43, "optB88-vdW": 0.48, "RPBE": 0.64, "range": "0.23 eV, 47% of their mean size (0.07 eV without RPBE)"}, "top_above_the_free_molecule_eV": {"rev-vdW-DF2": -0.29, "r²SCAN+rVV10": -0.41, "optB88-vdW": -0.26, "RPBE": 1.0, "range": "1.41 eV, 288% of their mean size (0.15 eV without RPBE)", "signs": "differ, but only by RPBE's"}, "reaction_energy_eV": {"rev-vdW-DF2": -1.9, "r²SCAN+rVV10": -2.13, "optB88-vdW": -1.74, "RPBE": -1.53, "range": "0.60 eV, 33% of their mean size (0.39 eV without RPBE)", "signs": "agree"}, "rates": {"about": "By transition-state theory, at kT/h over the highest in free energy of the top and the two sides, with no tunnelling, diffusion or count of equivalent paths. Where two fragments meet, a constant is per site, and is to be multiplied by both coverages. The adsorbate's atoms vibrate harmonically on a rigid slab, with imaginary modes and those under 50 cm⁻¹ raised to that, which understates the entropy of what is loosely bound.", "°C": [200, 300, 400], "forward": {"rev-vdW-DF2_zero_point_change_to_the_top_eV": -0.03, "rev-vdW-DF2_prefactor_over_the_top_at_300_°C_per_s": "1.5e+12", "log10_rate_constant_per_s": {"rev-vdW-DF2": [8.1, 8.8, 9.3], "r²SCAN+rVV10": [7.8, 8.6, 9.2], "optB88-vdW": [7.3, 8.1, 8.8], "RPBE": [5.6, 6.8, 7.6], "range": [2.5, 2.0, 1.7], "range_without_RPBE": [0.8, 0.7, 0.5]}}, "backward": {"rev-vdW-DF2_zero_point_change_to_the_top_eV": 0.0, "rev-vdW-DF2_prefactor_over_the_top_at_300_°C_per_s": "1.6e+13", "log10_rate_constant_per_s": {"rev-vdW-DF2": [-11.5, -7.2, -4.1], "r²SCAN+rVV10": [-14.1, -9.3, -5.9], "optB88-vdW": [-10.6, -6.4, -3.5], "RPBE": [-10.0, -5.9, -3.1], "range": [4.1, 3.4, 2.8], "range_without_RPBE": [3.5, 2.9, 2.4]}}, "from_the_gas": {"about": "Of an ideal gas that is trapped at every collision, and then either leaves or takes this step, on 15 sites a nm².", "collisions_per_site_and_s_at_10_Pa": [7100.0, 6500.0, 6000.0], "log10_chance_per_collision": {"rev-vdW-DF2": [-1.5, -1.9, -2.1], "r²SCAN+rVV10": [-0.4, -0.8, -1.2], "optB88-vdW": [-1.7, -2.1, -2.3], "RPBE": [-15.2, -13.2, -11.7], "range": [14.8, 12.4, 10.5], "range_without_RPBE": [1.3, 1.3, 1.1]}}}, "in_rev-vdW-DF2": {"apart": {"SiCl2(CH3)2*": "Cl to 1 W (×2)", "SiCl(CH3)2*": "Si to 3 W; Cl to 1 W", "Cl*": "Cl to 3 W"}, "along_the_path": {"before": {"eV_against_the_top_on_the_structures_mesh": -0.42, "parting_Si5–Cl10_Å": 2.11, "bonded": "Cl to 1 W (×2)"}, "top": {"eV_against_the_top_on_the_structures_mesh": 0.0, "parting_Si5–Cl10_Å": 2.33, "bonded": "Cl to 2 W; Cl to 1 W"}, "after": {"eV_against_the_top_on_the_structures_mesh": -1.77, "parting_Si5–Cl10_Å": 3.1, "bonded": "Si to 2 W; Cl to 3 W; Cl to 1 W"}}, "at_the_top": {"bonds_to_the_slab_Å": {"Cl10–W(s)": [2.58, 2.64], "Cl11–W(s)": [2.7]}, "own_bonds_Å": {"C1–Si5": 1.87, "Si5–C6": 1.87, "Si5–Cl10": 2.33, "Si5–Cl11": 2.12}, "bader_charge_e": -0.29, "bader_charges_e": {"C1": -0.71, "Si5": 2.45, "C6": -0.75, "Cl10": -0.7, "Cl11": -0.75}, "work_function_eV": {"clean": 5.02, "with_it": 3.87}, "d_band_centre_of_the_bonded_atoms_when_clean_eV": 0.0, "largest_move_of_a_slab_atom_Å": 0.06, "wavenumbers_cm-1": "157i 48 53 61 96 107 133 159 163 174 189 212 227 277 425 653 669 714 751 776 837 1223 1241 1361 1371 1401 1407 2873 2938 2949 3009 3012 3038", "structure_Å": "C1 0.00 0.00 4.95; H2 -0.69 0.85 4.97; H3 -0.55 -0.90 5.25; H4 0.80 0.17 5.69; Si5 0.76 -0.25 3.25; C6 2.05 -1.59 3.42; H7 2.80 -1.59 2.61; H8 2.57 -1.45 4.39; H9 1.56 -2.58 3.41; Cl10 -1.31 -0.12 2.19; Cl11 1.58 1.62 2.73; W(s) -0.45 -1.25 0.05; W(s) -1.43 1.38 0.02; W(s) 1.39 1.40 0.04"}}, "notes": ["SiCl2(CH3)2* is taken as it lands from the gas, with no full bond from its Si to the slab. A form with one may be much lower, and may be the one in which it lands on another face.", "In RPBE the reactant lies above the free molecule at this structure, so that method's rates here mean little."], "run_times": ["a search for a fragment's poses with the learned potential PET-MAD (75 atoms): 442 s on 16 vCPUs (Intel Xeon).", "a search for a step's saddles with the learned potential PET-MAD (75 atoms): 803 s on 16 vCPUs (Intel Xeon).", "rev-vdW-DF2 search for a saddle and its ends in our DFT code, with the learned potential PET-MAD choosing the steps, 2 runs (75 atoms): 1,110 to 8,037 s each on 16 vCPUs (AMD EPYC, Intel Xeon).", "rev-vdW-DF2 relaxation of a slab in our DFT code (64 atoms): 78 s on 16 vCPUs (Intel Xeon).", "rev-vdW-DF2 single point on a slab in our DFT code, with a search for lower electronic states, 3 runs (64 to 75 atoms): 122 to 431 s each on 16 vCPUs (AMD EPYC, Intel Xeon).", "r²SCAN+rVV10 single point on a slab in our DFT code, with a search for lower electronic states, 2 runs (64 to 75 atoms): 151 to 319 s each on 16 vCPUs (AMD EPYC, Intel Xeon).", "optB88-vdW single point on a slab in our DFT code, with a search for lower electronic states, 2 runs (64 to 75 atoms): 45 to 87 s each on 16 vCPUs (AMD EPYC).", "RPBE single point on a slab in our DFT code, with a search for lower electronic states, 2 runs (64 to 75 atoms): 29 to 68 s each on 16 vCPUs (AMD EPYC).", "searches for saddles and their ends with a learned potential, and not DFT (75 atoms): 17 s on one shared H100.", "rev-vdW-DF2 force constants of an adsorbate by finite differences in our DFT code, 2 runs (75 atoms): 1,681 to 2,640 s each on 16 vCPUs (Intel Xeon)."]}